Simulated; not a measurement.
{"material": "amorphous SiO₂/largely crystalline HfO₂ with an oxide layer of 75% Ca and 25% Ra", "family": "dipole layers between amorphous silica and largely crystalline hafnia", "design": {"dopant": "Ca", "codopant": "Ra", "share": 25}, "added_cations_1e14_per_cm2": {"Ca": 5.44, "Ra": 1.81}, "method": "Learned potentials made this structure. NEP89 quenched the two films, and PET-MAD relaxed them, and then, with every mass set to 25 u, melted the middle of the stack at 5000 K, held it at 3200 K for 4.5 ps, cooled it to 1400 K in 9 ps and then to 100 K, and relaxed it. r²SCAN at 500 eV (PAW, Γ point, dipole correction) then relaxed it for up to 12 steps, towards 0.12 eV/Å. Atoms tagged 0 stayed where the potentials put them, and those tagged 2 moved as one body. The undoped stacks' and crystalline oxides' values were calculated beforehand in the DFT code, with the same PAW files. A threshold shift is the vacuum step of a blank, which is the same stack with a layer of HfO₂, less this stack's.", "check_against_measurements": "This method missed its check: for six elements, differences between mean shifts were 0.32 V off, where 0.25 was allowed and predicting no change gives 0.44. That supports a large change's direction, and not its size. The other quantities are unchecked. No measured shift was compared for Ca. No measured shift was compared for Ra.", "limits": "There is no silicon channel, gate metal or fixed charge, and the layer was put at the interface by hand. The potentials have no explicit long-range electrostatics. PET-MAD's energies favour large dipoles more than r²SCAN's do, so it probably exaggerates differences between layers. The slab's free faces can set its gap. The melt's height is fixed by an assumed volume for each oxide, which the added thickness mostly repeats.", "note": "This is one small glass. Its step scatters from glass to glass by 0.6 to 1.2 V, depending on the layer, so only the mean of many is a prediction. A state's shares are as the DFT code divides it among the atoms, and another division would give other shares.", "zero_of_the_shifts": "The blank only adds HfO₂ to HfO₂, which should shift nothing, yet its vacuum step lies 0.26 ± 0.05 V from that of the stack with no layer, for an unknown cause. So the zero of these shifts is unsure by about that much, and those from the blank were mostly more negative than the measured ones.", "threshold_shift_of_all_cells_V": {"mean": -1.107, "standard_error": 0.083, "cells": 127, "mean_from_the_stack_with_no_layer": -0.846}, "r2SCAN": {"vacuum_step_hafnia_less_silica_eV": -0.312, "slab_gap_eV": 3.962, "highest_filled_state_shares": {"O": 0.92, "Si": 0.0, "Hf": 0.04, "Ra": 0.03, "Ca": 0.0}, "lowest_empty_state_shares": {"O": 0.64, "Si": 0.19, "Hf": 0.01, "Ra": 0.02, "Ca": 0.13}, "threshold_shift_V": -1.247, "largest_force_left_eV_per_angstrom": 0.095, "dopants": {"Ca": {"effective_coordination_number": 4.59, "oxygen_bond_angstrom": 2.312, "share_of_its_oxygens_on_Si": 0.67, "share_of_its_oxygens_on_Hf": 0.42}, "Ra": {"effective_coordination_number": 4.63, "oxygen_bond_angstrom": 2.771, "share_of_its_oxygens_on_Si": 0.44, "share_of_its_oxygens_on_Hf": 0.56}}, "Si_O_Si_bridges": 43, "oxygens_on_one_Si": 10, "O_O_bonds": 0}, "structure_from_the_learned_potentials": {"cell_angstrom": [10.5, 10.5, 29.0], "elements": "O O Si O O O O Si Si O O Si O O O Si O O Si Si Si O O Si O O O Si O O Si Si O O O O O Si Si O O O Si Si O O Si O O Si O O O O O O O O O Si O Si Si O O O O Si Si O O Si O Hf O Hf O Hf Hf O O Hf Hf O O O O Hf O O O O O O O Hf O Hf O Hf O Hf O O Hf O O Hf O O O Hf O Hf O O O O O Hf O O O Hf O O O O Hf Hf O Hf Hf Hf O O O Hf O O O O O Hf O Ra O O Ca Ca Ca O Ca O Ca O O Ra Ca O", "tags": "0111010001010011100100100000110011000100101011101110101000011010111101111122111211212222112221121111121221112222222211111211121212211212222112221111111111111111", "positions_angstrom": [[2.293, 9.936, 7.282], [7.871, 0.636, 10.078], [8.062, 8.578, 15.098], [2.947, 5.747, 10.664], [10.026, 10.475, 7.488], [9.51, 5.568, 14.833], [7.614, 9.796, 6.179], [3.198, 8.731, 6.688], [0.568, 2.601, 8.756], [3.523, 1.855, 13.02], [9.346, 1.275, 5.391], [3.7, 7.17, 11.002], [1.461, 1.271, 8.763], [9.196, 4.045, 5.522], [5.603, 3.483, 12.577], [6.492, 6.669, 9.836], [8.138, 7.493, 13.769], [6.15, 9.936, 8.334], [1.002, 10.329, 8.182], [6.891, 4.224, 11.885], [3.392, 6.002, 7.564], [3.493, 7.612, 7.841], [7.468, 4.944, 13.265], [0.441, 7.893, 5.888], [5.853, 1.203, 6.373], [0.282, 7.858, 7.529], [1.754, 5.787, 7.631], [6.083, 5.442, 6.83], [9.466, 5.907, 12.075], [5.372, 0.221, 10.758], [0.398, 6.431, 8.34], [9.341, 2.633, 6.311], [5.036, 7.374, 10.206], [3.646, 3.241, 10.803], [2.081, 8.043, 5.616], [0.166, 2.857, 7.214], [4.703, 9.292, 6.206], [2.969, 4.36, 9.822], [6.062, 10.117, 6.718], [10.09, 9.16, 5.307], [3.299, 4.46, 13.199], [6.029, 2.026, 8.834], [2.86, 6.015, 13.327], [9.2, 10.286, 6.082], [0.789, 9.527, 9.573], [1.526, 3.758, 9.411], [1.265, 9.244, 11.092], [9.614, 5.577, 7.744], [1.643, 10.437, 12.03], [4.017, 3.217, 12.423], [9.845, 2.395, 9.794], [6.267, 6.156, 8.273], [7.628, 7.66, 10.304], [4.55, 5.86, 6.363], [2.629, 8.349, 10.824], [10.116, 6.56, 5.376], [7.469, 5.895, 6.057], [5.995, 3.833, 6.834], [8.076, 2.392, 7.291], [6.314, 0.551, 9.54], [6.714, 8.068, 15.941], [9.087, 5.544, 6.168], [8.782, 1.78, 10.886], [3.85, 4.76, 8.534], [0.06, 8.298, 11.73], [1.383, 6.302, 12.695], [6.474, 5.266, 10.752], [0.253, 6.685, 11.545], [6.465, 2.39, 7.316], [7.881, 3.081, 11.356], [0.447, 6.434, 9.953], [8.714, 5.975, 13.51], [6.316, 4.566, 19.935], [8.012, 0.683, 19.481], [4.57, 0.478, 21.684], [8.062, 1.74, 23.263], [0.9, 9.835, 18.019], [1.03, 5.954, 19.51], [2.781, 3.493, 18.069], [6.308, 2.891, 23.692], [4.382, 2.202, 18.417], [6.332, 8.473, 18.234], [9.808, 4.326, 22.16], [7.887, 2.031, 17.887], [4.569, 5.728, 21.678], [9.815, 0.449, 23.637], [1.058, 0.483, 21.679], [4.564, 6.987, 23.26], [1.495, 2.095, 18.622], [4.516, 4.734, 17.904], [9.818, 8.141, 23.69], [8.065, 8.456, 21.876], [4.567, 8.455, 21.871], [8.048, 7.176, 17.992], [4.661, 9.841, 17.981], [4.563, 1.74, 23.263], [9.721, 9.759, 19.99], [4.496, 6.023, 19.472], [9.728, 1.787, 19.661], [6.279, 3.285, 18.3], [6.323, 9.758, 19.976], [1.06, 1.741, 23.262], [2.615, 8.932, 16.112], [1.059, 3.207, 21.87], [1.061, 6.991, 23.257], [2.808, 10.093, 19.891], [10.175, 2.384, 16.394], [9.876, 3.164, 18.155], [6.318, 0.45, 23.634], [4.562, 3.202, 21.868], [2.811, 5.698, 23.622], [9.815, 9.578, 22.163], [8.058, 5.733, 21.679], [2.81, 4.321, 22.158], [8.059, 3.206, 21.872], [1.053, 5.731, 21.677], [8.009, 9.765, 17.993], [2.808, 4.614, 19.968], [6.246, 7.087, 19.703], [9.72, 8.507, 18.219], [2.797, 7.186, 19.603], [2.812, 8.138, 23.688], [6.357, 1.802, 19.845], [4.715, 0.588, 19.563], [9.85, 4.588, 20.044], [6.313, 5.698, 23.636], [0.964, 4.624, 17.956], [6.312, 8.14, 23.693], [2.752, 8.684, 18.099], [6.318, 9.573, 22.166], [8.07, 0.483, 21.681], [0.879, 0.534, 19.614], [8.125, 5.881, 19.603], [6.311, 4.325, 22.162], [0.985, 7.327, 17.829], [9.81, 2.892, 23.69], [2.812, 0.449, 23.63], [8.064, 6.988, 23.264], [2.811, 2.89, 23.688], [4.557, 7.383, 17.696], [9.823, 7.116, 19.743], [1.064, 8.458, 21.866], [9.808, 5.699, 23.632], [2.815, 9.574, 22.163], [2.958, 6.292, 14.902], [8.095, 1.954, 14.993], [9.27, 0.983, 12.167], [6.392, 3.77, 16.253], [0.811, 6.943, 15.658], [7.699, 5.689, 16.289], [8.191, 9.348, 11.838], [7.843, 9.952, 14.327], [3.327, 0.843, 10.929], [9.449, 8.386, 15.979], [4.402, 4.36, 15.494], [8.229, 4.526, 18.077], [3.959, 7.015, 12.633], [1.723, 0.967, 15.083], [4.441, 8.017, 15.437], [2.828, 3.119, 16.153]]}, "structure_after_r2SCAN": {"cell_angstrom": [10.5, 10.5, 29.0], "elements": "O O Si O O O O Si Si O O Si O O O Si O O Si Si Si O O Si O O O Si O O Si Si O O O O O Si Si O O O Si Si O O Si O O Si O O O O O O O O O Si O Si Si O O O O Si Si O O Si O Hf O Hf O Hf Hf O O Hf Hf O O O O Hf O O O O O O O Hf O Hf O Hf O Hf O O Hf O O Hf O O O Hf O Hf O O O O O Hf O O O Hf O O O O Hf Hf O Hf Hf Hf O O O Hf O O O O O Hf O Ra O O Ca Ca Ca O Ca O Ca O O Ra Ca O", "tags": "0111010001010011100100100000110011000100101011101110101000011010111101111122111211212222112221121111121221112222222211111211121212211212222112221111111111111111", "positions_angstrom": [[2.293, 9.936, 7.282], [7.908, 0.594, 9.966], [7.691, 8.378, 14.81], [2.912, 5.681, 10.639], [10.026, 10.475, 7.488], [9.333, 5.477, 14.637], [7.614, 9.796, 6.179], [3.198, 8.731, 6.688], [0.568, 2.601, 8.756], [3.471, 1.713, 12.899], [9.346, 1.275, 5.391], [3.639, 7.106, 10.997], [1.461, 1.271, 8.763], [9.196, 4.045, 5.522], [5.516, 3.32, 12.39], [6.447, 6.632, 9.838], [7.888, 7.327, 13.477], [6.15, 9.936, 8.334], [1.002, 10.329, 8.182], [6.789, 4.097, 11.754], [3.392, 6.002, 7.564], [3.493, 7.612, 7.841], [7.343, 4.762, 13.148], [0.441, 7.893, 5.888], [5.853, 1.203, 6.373], [0.282, 7.858, 7.529], [1.754, 5.787, 7.631], [6.083, 5.442, 6.83], [9.321, 5.781, 11.889], [5.435, 0.198, 10.773], [0.398, 6.431, 8.34], [9.341, 2.633, 6.311], [4.99, 7.334, 10.231], [3.568, 3.101, 10.662], [2.081, 8.043, 5.616], [0.166, 2.857, 7.214], [4.703, 9.292, 6.206], [2.94, 4.31, 9.781], [6.062, 10.117, 6.718], [10.09, 9.16, 5.307], [3.186, 4.329, 12.983], [6.029, 2.026, 8.834], [2.692, 5.849, 13.211], [9.2, 10.286, 6.082], [0.774, 9.502, 9.549], [1.474, 3.798, 9.36], [1.187, 9.157, 11.074], [9.614, 5.577, 7.744], [1.566, 10.331, 12.026], [3.935, 3.067, 12.281], [9.855, 2.374, 9.786], [6.267, 6.156, 8.273], [7.596, 7.611, 10.26], [4.55, 5.86, 6.363], [2.573, 8.289, 10.791], [10.116, 6.56, 5.376], [7.469, 5.895, 6.057], [5.995, 3.833, 6.834], [8.076, 2.392, 7.291], [6.33, 0.551, 9.528], [6.331, 7.835, 15.584], [9.087, 5.544, 6.168], [8.767, 1.728, 10.828], [3.85, 4.76, 8.534], [-0.039, 8.223, 11.68], [1.227, 6.174, 12.594], [6.388, 5.201, 10.678], [0.11, 6.608, 11.482], [6.465, 2.39, 7.316], [7.81, 3.006, 11.198], [0.438, 6.412, 9.921], [8.55, 5.847, 13.317], [5.872, 4.293, 19.58], [7.561, 0.423, 19.112], [4.11, 0.205, 21.308], [7.602, 1.467, 22.887], [0.445, 9.592, 17.65], [0.583, 5.695, 19.163], [2.316, 3.24, 17.721], [5.848, 2.618, 23.316], [3.924, 1.942, 18.073], [5.902, 8.2, 17.9], [9.348, 4.052, 21.784], [7.437, 1.765, 17.54], [4.109, 5.454, 21.302], [9.355, 0.176, 23.261], [0.598, 0.21, 21.303], [4.104, 6.714, 22.884], [1.033, 1.836, 18.241], [4.07, 4.468, 17.58], [9.357, 7.867, 23.314], [7.605, 8.183, 21.5], [4.107, 8.181, 21.495], [7.604, 6.908, 17.629], [4.247, 9.598, 17.573], [4.103, 1.467, 22.887], [9.277, 9.496, 19.63], [4.052, 5.767, 19.126], [9.279, 1.51, 19.288], [5.837, 3.016, 17.956], [5.86, 9.484, 19.61], [0.599, 1.467, 22.886], [2.143, 8.625, 15.783], [0.599, 2.934, 21.494], [0.601, 6.718, 22.88], [2.364, 9.825, 19.508], [9.711, 2.24, 16.024], [9.435, 2.916, 17.802], [5.858, 0.176, 23.258], [4.102, 2.928, 21.492], [2.351, 5.425, 23.246], [9.355, 9.304, 21.787], [7.598, 5.46, 21.303], [2.35, 4.048, 21.782], [7.599, 2.933, 21.496], [0.593, 5.458, 21.3], [7.563, 9.491, 17.654], [2.355, 4.354, 19.616], [5.815, 6.814, 19.366], [9.28, 8.255, 17.882], [2.361, 6.93, 19.276], [2.352, 7.865, 23.312], [5.898, 1.525, 19.485], [4.264, 0.318, 19.177], [9.403, 4.323, 19.685], [5.852, 5.425, 23.26], [0.523, 4.382, 17.616], [5.852, 7.866, 23.317], [2.304, 8.42, 17.771], [5.858, 9.3, 21.79], [7.61, 0.209, 21.305], [0.427, 0.279, 19.238], [7.679, 5.619, 19.238], [5.85, 4.052, 21.786], [0.564, 7.088, 17.534], [9.35, 2.618, 23.314], [2.352, 0.175, 23.254], [7.604, 6.714, 22.888], [2.351, 2.616, 23.312], [4.123, 7.136, 17.381], [9.367, 6.851, 19.396], [0.604, 8.184, 21.49], [9.348, 5.426, 23.256], [2.355, 9.3, 21.787], [2.717, 6.06, 14.78], [7.597, 1.769, 14.647], [9.202, 0.942, 12.128], [5.982, 3.536, 15.938], [0.55, 6.847, 15.365], [7.345, 5.407, 15.92], [8.015, 9.297, 11.769], [7.479, 9.738, 14.014], [3.317, 0.647, 10.929], [9.059, 8.202, 15.695], [4.009, 4.148, 15.297], [7.792, 4.269, 17.728], [3.808, 6.926, 12.631], [1.191, 0.832, 14.812], [4.076, 7.917, 15.142], [2.391, 2.902, 15.82]]}, "run_times": ["melt and quench of 2 cells with the learned potential PET-MAD, 64 runs (160 atoms): 3,443 to 6,582 s each on 4 vCPUs (AMD EPYC, Intel Xeon).", "r²SCAN relaxation, 127 runs (160 atoms): 231 to 2,718 s each on 16 vCPUs (AMD EPYC, Intel Xeon).", "HSE06 single point, 4 runs (160 atoms): 812 to 946 s each on 16 vCPUs (Intel Xeon)."]}